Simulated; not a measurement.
{"step": "HfCp2* → Hf(Cp)* + (Cp)*", "abbreviations": {"Cp": "cyclopentadienyl, C5H5"}, "face": "HfSi(210)", "about": "Part of a network of reactions for the thermal atomic layer deposition of HfSi on itself. The slab was cut from the crystal at rev-vdW-DF2's lattice (a = 6.878, b = 3.778, c = 5.234 Å), and is 6.0 Å thick, with its lowest 42% of atoms held and Si outermost. In rev-vdW-DF2 it had the lowest surface energy of 39 endings of 9 low-index faces that aren't polar, each in its smallest cell, at chemical potentials midway between those of the film's equilibria with its two neighbouring solids. In rev-vdW-DF2's tests of this slab with Cl, CO and an adatom, a finer k-mesh than the energies' moved an energy of adsorption by up to 0.004 eV (0.2%), a wider cell (where the site was the same) by 0.009 eV (0.5%), and more held layers by 0.07 eV (4.1%), where the percentages are of those energies' mean size.", "method": "Plane-wave PAW DFT in our DFT code. rev-vdW-DF2 made the structures and vibrations, from starts that learned potentials proposed, and r²SCAN+rVV10, optB88-vdW and RPBE are single points on those structures. optB88-vdW is close kin to rev-vdW-DF2, so their agreement shows little, and RPBE has no dispersion, so it binds large fragments too weakly. A star marks what is adsorbed. Each fragment is alone in its cell on a clean face, where a film that grows is crowded and rough. Energies are electronic, with no zero-point energy unless they say so. The slab is Hf48Si48, with its lowest 40 atoms held, in a cell of 2.14 nm² by 25 Å, with a dipole correction. Its k-mesh is 2×2 shifted for structures and 2×2 shifted for energies, which are extrapolated from a Gaussian smearing of 0.2 eV. Each energy had a search for lower electronic states. rev-vdW-DF2's also tested for a magnet, and the other methods have spin only where it found one. Wavenumbers are with the slab held still, so by the reduced mass the stretch of a bond to one of its atoms is too low, by up to about half where that atom is much the lighter. Reactants and products are each at their lowest found, and apart, from runs that aren't among those timed here. Atoms count as bonded within 1.22 times the sum of their covalent radii plus 0.1 Å, and hollows of different stacking aren't told apart.", "search": "The learned potential PET-MAD began 32 scans, and refined the lowest, which it also tried at 24 other places. Another learned potential climbed from 32 copies of the lowest tops. DFT tried 3 of the lowest paths, and a lower one may exist. Moves between sites and conformers are taken to be faster than the step. One calculator jumped between all these structures, which is the likely cause of any warning on its trajectory's energy.", "known_errors": ["Against 15 barriers of small molecules on Ru, Rh, Ir and NiAl, derived from measurements (three are those of functionals that match molecular beams, one of them RPBE), the mean absolute error was 0.41 eV (46% of the mean size) in rev-vdW-DF2, 0.50 (55%) in r²SCAN+rVV10, 0.35 (39%) in optB88-vdW and 0.16 (18%) in RPBE. On average rev-vdW-DF2 put the 7 from the gas 0.56 eV (77%) too low, the 5 splittings on the surface 0.29 eV (31%) too low and the 3 recombinations 0.28 eV (22%) too high. In rev-vdW-DF2, 29 differences between them of over 0.2 eV (0.87 on average) were 58% off, and 86% had the right sign. So rev-vdW-DF2 missed our pass mark (0.2 eV and 25%, with differences under 50% off and 85% right in sign). RPBE met it. Trends between faces are barely tested. No measured case had a halogen, a precursor or a large ligand, or was on Mo or a silicide.", "In all 26 whole reactions that were checked against tabulated enthalpies (of metal halides, carbonyls and RuO₄), all four methods put the way from the gaseous precursor to the film too far uphill, by a mean 1.6 to 1.9 eV a molecule (47% to 57% of the mean size). Their spread doesn't show this error, and how it's shared among the steps is unknown.", "A random 162 steps were searched again on PET-MAD alone, about three times as hard and from another seed. In rev-vdW-DF2 its top was over 0.1 eV lower (about 14% of a typical barrier) in 24, and that much higher in 11. Only 10 of the lower ones were converged saddles that lead to the products, and those were at most 0.5 eV lower.", "As a test of the program alone, VASP made r²SCAN+rVV10 single points on the same structures for 1099 steps of smaller fragments without spin. Its barriers differed from our DFT code's by a mean 0.004 eV (0.6% of their mean size), and by at most 0.03."], "outcome": "The top is a saddle that was converged on DFT's forces, with a negative curvature along its mode. DFT relaxations from its two sides gave the structures before and after it. Those could stop at 0.05 eV/Å, so either may be a shelf and no true minimum. It's the highest point of a path of several stages, not all of which DFT followed.", "top_above_the_reactants_eV": {"rev-vdW-DF2": 0.64, "r²SCAN+rVV10": 0.72, "optB88-vdW": 0.59, "RPBE": 0.59, "range": "0.13 eV, 20% of their mean size (0.13 eV without RPBE)"}, "reaction_energy_eV": {"rev-vdW-DF2": -0.28, "r²SCAN+rVV10": -0.16, "optB88-vdW": -0.29, "RPBE": -0.43, "range": "0.27 eV, 93% of their mean size (0.13 eV without RPBE)", "signs": "agree"}, "rates": {"about": "By transition-state theory, at kT/h over the highest in free energy of the top and the two sides, with no tunnelling, diffusion or count of equivalent paths. Where two fragments meet, a constant is per site, and is to be multiplied by both coverages. The adsorbate's atoms vibrate harmonically on a rigid slab, with imaginary modes and those under 50 cm⁻¹ raised to that, which understates the entropy of what is loosely bound.", "°C": [200, 300, 400], "forward": {"rev-vdW-DF2_zero_point_change_to_the_top_eV": -0.04, "rev-vdW-DF2_prefactor_over_the_top_at_300_°C_per_s": "1.6e+13", "log10_rate_constant_per_s": {"rev-vdW-DF2": [6.7, 7.9, 8.7], "r²SCAN+rVV10": [5.8, 7.2, 8.1], "optB88-vdW": [7.2, 8.3, 9.1], "RPBE": [7.3, 8.4, 9.1], "range": [1.5, 1.2, 1.0], "range_without_RPBE": [1.4, 1.1, 1.0]}}, "backward": {"rev-vdW-DF2_zero_point_change_to_the_top_eV": -0.06, "rev-vdW-DF2_prefactor_over_the_top_at_300_°C_per_s": "4.9e+12", "log10_rate_constant_per_s": {"rev-vdW-DF2": [3.6, 5.2, 6.4], "r²SCAN+rVV10": [3.9, 5.5, 6.6], "optB88-vdW": [3.9, 5.5, 6.6], "RPBE": [2.5, 4.3, 5.6], "range": [1.4, 1.2, 1.0], "range_without_RPBE": [0.3, 0.3, 0.2]}}}, "in_rev-vdW-DF2": {"apart": {"HfCp2*": "Hf to 2 Hf and 2 Si; C to 1 Hf (×2); H to 1 Hf (×2)", "Hf(Cp)*": "Hf to 4 Hf and 2 Si; C to 1 Hf", "(Cp)*": "C to 1 Hf (×5)"}, "along_the_path": {"before": {"eV_against_the_top_on_the_structures_mesh": -0.37, "parting_Hf1–C20_Å": 2.55, "bonded": "Hf to 3 Hf and 2 Si; C to 1 Hf (×2); H to 1 Hf"}, "top": {"eV_against_the_top_on_the_structures_mesh": 0.0, "parting_Hf1–C20_Å": 2.9, "bonded": "Hf to 3 Hf and 2 Si; C to 1 Hf (×3); H to 1 Hf"}, "after": {"eV_against_the_top_on_the_structures_mesh": -0.92, "parting_Hf1–C20_Å": 4.11, "bonded": "Hf to 4 Hf and 2 Si; C to 1 Hf (×6)"}}, "at_the_top": {"bonds_to_the_slab_Å": {"Hf1–Si(s)": [2.61, 2.66], "Hf1–Hf(s)": [3.31, 3.38, 3.41], "C10–Hf(s)": [2.72], "H11–Hf(s)": [2.29], "C14–Hf(s)": [2.57], "C16–Hf(s)": [2.5]}, "own_bonds_Å": {"Hf1–C2": 2.5, "Hf1–C4": 2.52, "C2–C4": 1.41, "Hf1–C6": 2.52, "C4–C6": 1.43, "Hf1–C8": 2.48, "C6–C8": 1.41, "Hf1–C10": 2.44, "C2–C10": 1.44, "C8–C10": 1.44, "C12–C14": 1.42, "C14–C16": 1.43, "C16–C18": 1.42, "C12–C20": 1.41, "C18–C20": 1.42}, "bader_charge_e": 0.09, "bader_charges_e": {"Hf1": 1.31, "C2": -0.15, "C4": -0.15, "C6": -0.15, "C8": -0.15, "C10": -0.29, "C12": -0.09, "C14": -0.19, "C16": -0.2, "C18": -0.09, "C20": -0.15}, "work_function_eV": {"clean": 4.4, "with_it": 3.93}, "d_band_centre_of_the_bonded_atoms_when_clean_eV": 1.39, "largest_move_of_a_slab_atom_Å": 0.39, "wavenumbers_cm-1": "76i 27 50 61 72 84 106 121 132 149 159 256 266 272 285 576 583 585 588 691 726 752 766 790 808 810 813 822 831 837 850 892 927 946 987 997 1008 1030 1034 1045 1050 1100 1110 1212 1230 1319 1329 1334 1355 1395 1398 1409 1414 2801 2995 3110 3116 3122 3123 3129 3139 3142 3144", "structure_Å": "Hf1 0.00 0.00 1.55; C2 0.77 2.10 2.66; H3 1.60 2.68 2.25; C4 0.87 1.09 3.65; H5 1.79 0.74 4.11; C6 -0.45 0.64 3.95; H7 -0.71 -0.11 4.69; C8 -1.36 1.34 3.13; H9 -2.45 1.25 3.12; C10 -0.61 2.24 2.30; H11 -1.04 3.15 1.82; C12 -2.32 -2.29 2.66; H13 -2.90 -1.38 2.75; C14 -2.86 -3.57 2.35; H15 -3.92 -3.81 2.31; C16 -1.78 -4.51 2.36; H17 -1.86 -5.59 2.37; C18 -0.58 -3.79 2.59; H19 0.42 -4.22 2.67; C20 -0.92 -2.43 2.83; H21 -0.23 -1.70 3.25; Si(s) 0.19 0.27 -1.04; Hf(s) -2.37 -0.57 -0.84; Hf(s) -1.17 2.45 -0.35; Hf(s) 2.54 -1.09 -0.40; Si(s) 0.03 -2.05 -0.15; Hf(s) -1.97 -3.86 -0.04"}}, "notes": ["Whatever has over nine atoms other than H is in a wider cell than the rest. Each energy is taken against its own cell's clean slab."], "run_times": ["a search for a fragment's poses with the learned potential PET-MAD (117 atoms): 953 s on 16 vCPUs (AMD EPYC).", "a search for a step's saddles with the learned potential PET-MAD (117 atoms): 2,881 s on 16 vCPUs (AMD EPYC).", "rev-vdW-DF2 search for a saddle and its ends in our DFT code, with the learned potential PET-MAD choosing the steps, 2 runs (117 atoms): 3,130 to 8,689 s each on 16 vCPUs (AMD EPYC, Intel Xeon).", "rev-vdW-DF2 relaxation of a slab in our DFT code (96 atoms): 89 s on 16 vCPUs (AMD EPYC).", "rev-vdW-DF2 single point on a slab in our DFT code, with a search for lower electronic states, 3 runs (96 to 117 atoms): 130 to 635 s each on 16 vCPUs (AMD EPYC, Intel Xeon).", "r²SCAN+rVV10 single point on a slab in our DFT code, with a search for lower electronic states, 2 runs (96 to 117 atoms): 321 to 327 s each on 16 vCPUs (AMD EPYC, Intel Xeon).", "optB88-vdW single point on a slab in our DFT code, with a search for lower electronic states, 2 runs (96 to 117 atoms): 133 to 138 s each on 16 vCPUs (AMD EPYC, Intel Xeon).", "RPBE single point on a slab in our DFT code, with a search for lower electronic states, 2 runs (96 to 117 atoms): 66 to 151 s each on 16 vCPUs (AMD EPYC, Intel Xeon).", "searches for saddles and their ends with a learned potential, and not DFT (117 atoms): 19 s on one shared H100.", "rev-vdW-DF2 force constants of an adsorbate by finite differences in our DFT code, 4 runs (117 atoms): 1,594 to 1,927 s each on 16 vCPUs (AMD EPYC, Intel Xeon)."]}